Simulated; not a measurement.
{"series": "Ni in place of Ga at the dislocations of GaAs", "what_changes": "the dislocation", "about": "These values are gathered from the members' own records, and the series may have further members that aren't given here. A pair of members is compared in the methods that have both. The methods disagree on it if two put it in opposite orders, each by more than any stated margin, and it's otherwise too close to tell if one is within that margin. Signs are counted likewise. A percentage is null where the mean size is within the margin. Agreement between methods doesn't show that they're right.", "quantities": [{"quantity": "the binding energy at the best place found, with the Fermi level at mid-gap unless a note says otherwise, in eV (positive for attraction)", "methods_and_checks": ["Plane-wave PAW DFT, on periodic arrays of dislocations 1 to 4 nm apart. r²SCAN relaxed the structures, and the other methods are single points. This kind of calculation missed its small check against measurements. In Si, r²SCAN binds neutral O 44% and neutral B 90% more strongly than measured, and neutral Au 53% more weakly, though measurements average over sites. A weaker check of sites, mostly against images of nitride alloys, passed with 9 of 10: in eight cases in GaN, AlN and diamond (four from one experiment) r²SCAN puts the solute on the observed side of the core, as its size alone would, and in GaN it picks the dislocation that gathers more Al, but not the one that gathers more Mg. Binding energies in other hosts, and the charge levels, are unchecked."], "members": [{"member": "30° Shockley partial (As core)", "note": "Its charge is −1 at the core and −1 in the perfect crystal. Its record lists doubts.", "r²SCAN": 0.61, "HSE06": 0.64, "dielectric-dependent r²SCAN hybrid": 0.61}, {"member": "30° Shockley partial (Ga core)", "note": "Its charge is 0 at the core and −1 in the perfect crystal.", "r²SCAN": 0.42, "HSE06": 0.38, "dielectric-dependent r²SCAN hybrid": 0.33}, {"member": "90° Shockley partial (As core; double period)", "note": "Its charge is −1 at the core and −1 in the perfect crystal. The main value in HSE06 and the dielectric-dependent r²SCAN hybrid is for another structure at the core, which was relaxed with 2 μB, while r²SCAN's has 0. Its record lists other doubts.", "dielectric-dependent r²SCAN hybrid": 0.8}, {"member": "90° Shockley partial (Ga core; double period)", "note": "Its charge is 0 at the core and −1 in the perfect crystal.", "r²SCAN": 0.58, "HSE06": 0.57, "dielectric-dependent r²SCAN hybrid": 0.51}, {"member": "Frank partial of vacancy type (As core)", "note": "Its charge is 0 at the core and −1 in the perfect crystal. Its Fermi level is 58% of the way up the gap. Its record lists doubts.", "r²SCAN": 1.0, "HSE06": 0.97}, {"member": "Frank partial of vacancy type (Ga core)", "note": "Its charge is 0 at the core and −1 in the perfect crystal.", "r²SCAN": 0.62, "HSE06": 0.57, "dielectric-dependent r²SCAN hybrid": 0.5}, {"member": "Lomer edge dislocation (As core)", "note": "Its charge is −1 at the core and −1 in the perfect crystal. Its Fermi level is 47% of the way up the gap. In r²SCAN the clean cell would itself take up charge at that Fermi level, so the neutral line isn't the true reference there. Its record lists other doubts.", "HSE06": 0.8}, {"member": "perfect screw dislocation (glide set)", "note": "Its charge is −1 at the core and −1 in the perfect crystal.", "r²SCAN": 0.49, "HSE06": 0.51, "dielectric-dependent r²SCAN hybrid": 0.48}, {"member": "perfect 60° dislocation (As core)", "note": "Its charge is +1 at the core and −1 in the perfect crystal. The main value in HSE06 is for another structure at the core, which was relaxed with 2 μB, while r²SCAN's has 0. Its record lists other doubts.", "r²SCAN": 0.57, "HSE06": 0.44, "dielectric-dependent r²SCAN hybrid": 0.35}, {"member": "perfect 60° dislocation (Ga core)", "note": "Its charge is −1 at the core and −1 in the perfect crystal. Its record lists doubts.", "r²SCAN": 0.56, "HSE06": 0.59, "dielectric-dependent r²SCAN hybrid": 0.57}]}]}